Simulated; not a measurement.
{"pair": "Rb–Nb", "atomic_numbers": [37, 41], "series": ["Short-range repulsion between Rb and another atom", "Short-range repulsion between Nb and another atom"], "about": "The energy of two neutral atoms as they're pushed together, over that of the separate atoms in the same method. It sets how an ion scatters and slows in plasma etching, sputtering and implantation. Each value is that of the lowest electronic state found with the nuclei at rest. A real collision can be too fast to stay in that state, and can eject electrons, and in a solid the neighbours change the last few eV.", "method": "All-electron calculations in PySCF, spin-unrestricted, with scalar relativity (spin-free X2C), Gaussian nuclei, density fitting and no spin–orbit coupling. The basis is Dyall's uncontracted all-electron triple-zeta one, to which we added even-tempered diffuse functions, and d and f functions in its gaps. It has no counterpoise correction. Of the functionals, r²SCAN is the main one, and only ωB97M-V has a term for dispersion.", "search": "At each distance r²SCAN searched the spins and the numbers of filled σ, π, δ and φ orbitals, in the like double-zeta basis, with real orbitals and the symmetry C2v. It moved one electron at a time, tried the neighbouring distances' configurations and orbitals, and tried opposite spins on the two atoms. The other methods ranked up to twelve of its configurations within 2 eV of its lowest, in that basis. Its own lowest few and each of theirs were then run in the triple-zeta basis, where each method gives its lowest. They all start from r²SCAN's orbitals, so they can miss a state that it puts higher or lacks, as where Hartree–Fock would part the two spins further, or slide into another of the same symmetry. No solution's stability was tested, so one may be a saddle point, and too high. For each free atom, up to eight within 2 eV were run in every method. A d-block atom was also run from every high-spin filling of its s and d orbitals, and of their hybrids. Under about 100 eV, Hartree–Fock then made a like search of its own for the pair, and gives the lower of its two results. MP2 and CCSD(T) weren't run on that search's states.", "correlated_methods": "CCSD(T) is unrestricted MP2 in the triple-zeta basis, plus the difference between CCSD(T) and MP2 in the double-zeta one, without its highest empty orbitals. For the pair it's the lowest over the configurations that are lowest in r²SCAN, ωB97M-V or MP2. A run with an amplitude over 0.6 has broken down, and isn't counted, for the pair or for an atom. CCSD(T) also needs the same Hartree–Fock determinant in both bases. So under 100 eV it isn't given where a jump in the difference between their MP2 correlation energies suggests otherwise, as at about 0.2% of points. MP2 and CCSD(T) correlate the outer 32 of the 78 electrons, and are given only at distances where a gap still lies between those and the rest. In MP2 tests of four heavy pairs that freeze shallow shells, that raised the repulsion by up to 4% at 20 to 110 eV, and by up to 16% at a few eV.", "formulas": "ZBL, Kr–C and Molière aren't calculations of this pair. They're the general screened Coulomb formulas that simulators of sputtering and implantation use, with the last two on Firsov's screening length, as in SDTrimSP's manual (Mutzke et al., report IPP 2019-02).", "numerical_checks": "A sample of 89 pairs was searched again, about twice as widely. Atoms with open d shells are the hardest to search, and there is one such atom in 39 of those pairs, and two in 14. Of the sample's 1845 distances, the second search was over 0.05 eV lower at 5 (at worst by 0.08 eV, for Mg–La at 2.2 Å, or 4% of its energy of 2.11 eV), and the first at 4 (at worst by 0.12 eV, for Br–Zr at 2 Å, or 7.1% of its energy of -1.67 eV). At 24 test geometries of 12 pairs, a much finer grid, exact integrals on the same density, and dropping fewer nearly dependent functions each moved r²SCAN's repulsion by at most 0.004 eV, and at most 0.7%.", "lab_check": "This sort of pair hasn't been checked against measurements, which we have only for pairs of noble gases. Pairs of noble gases missed our check against 26 curves of 14 pairs, which were fitted to the scattering of fast beams between 1954 and 1974, and mostly come from one review (Leonas, Sov. Phys. Usp. 15, 266 (1973)). At the middles of those curves, from 0.4 to 78 eV, r²SCAN's closest approach is off by a mean 5.4% (the mark was 5%, the signed mean is +3.7% and the worst 13%), CCSD(T)'s by 5.4% and the ZBL formula's by 9.7%. In its changes between pairs, of a mean 0.61 Å, r²SCAN is off by 21% (the mark was a third), with the right sign in 219 of the 222 over 0.1 Å.", "doubts": ["Some of these results are doubtful; see the notes after them."], "free_atoms_in_r²SCAN": {"Rb": {"spin": 1, "highest_filled_level_eV": -2.49}, "Nb": {"spin": 5, "highest_filled_level_eV": -3.62}}, "energies_eV": [{"distance_Å": 0.3, "r²SCAN": 9465.4, "LDA": 9440.8, "PBE0": 9460.2, "ωB97M-V": 9465.6, "Hartree–Fock": 9481.7, "ZBL": 9537.8, "Kr–C": 9210.3, "Molière": 9703.4}, {"distance_Å": 0.35, "r²SCAN": 6314.6, "LDA": 6294.8, "PBE0": 6309.9, "ωB97M-V": 6314.3, "Hartree–Fock": 6325.7, "ZBL": 6406.9, "Kr–C": 6191.8, "Molière": 6814.2}, {"distance_Å": 0.4, "r²SCAN": 4431.7, "LDA": 4415.4, "PBE0": 4428.1, "ωB97M-V": 4431.7, "Hartree–Fock": 4441.9, "MP2": 4436.7, "CCSD(T)": 4438.1, "ZBL": 4453.4, "Kr–C": 4296.5, "Molière": 4936.7}, {"distance_Å": 0.45, "r²SCAN": 3230.8, "LDA": 3216.7, "PBE0": 3229.1, "ωB97M-V": 3231.7, "Hartree–Fock": 3246.7, "MP2": 3236.0, "CCSD(T)": 3238.5, "ZBL": 3181.4, "Kr–C": 3058.5, "Molière": 3657.0}, {"distance_Å": 0.5, "r²SCAN": 2311.8, "LDA": 2301.3, "PBE0": 2310.0, "ωB97M-V": 2312.0, "Hartree–Fock": 2319.7, "MP2": 2313.8, "CCSD(T)": 2315.3, "ZBL": 2324.1, "Kr–C": 2223.9, "Molière": 2753.9}, {"distance_Å": 0.6, "r²SCAN": 1255.6, "LDA": 1247.9, "PBE0": 1254.8, "ωB97M-V": 1256.0, "Hartree–Fock": 1262.3, "MP2": 1255.9, "CCSD(T)": 1257.4, "ZBL": 1306.6, "Kr–C": 1237.3, "Molière": 1616.6}, {"distance_Å": 0.7, "r²SCAN": 748.0, "LDA": 741.8, "PBE0": 747.5, "ωB97M-V": 748.4, "Hartree–Fock": 754.6, "MP2": 748.0, "CCSD(T)": 749.4, "ZBL": 774.2, "Kr–C": 725.6, "Molière": 979.7}, {"distance_Å": 0.8, "r²SCAN": 473.3, "LDA": 467.8, "PBE0": 472.9, "ωB97M-V": 473.7, "Hartree–Fock": 479.9, "MP2": 473.2, "CCSD(T)": 474.7, "ZBL": 476.9, "Kr–C": 442.4, "Molière": 606.9}, {"distance_Å": 0.9, "r²SCAN": 307.0, "LDA": 302.1, "PBE0": 306.7, "ωB97M-V": 307.3, "Hartree–Fock": 313.8, "MP2": 306.8, "CCSD(T)": 308.4, "ZBL": 302.9, "Kr–C": 277.6, "Molière": 382.1}, {"distance_Å": 1.0, "r²SCAN": 201.1, "LDA": 196.8, "PBE0": 200.8, "ωB97M-V": 201.5, "Hartree–Fock": 208.4, "MP2": 200.6, "CCSD(T)": 202.3, "ZBL": 197.2, "Kr–C": 178.0, "Molière": 243.6}, {"distance_Å": 1.1, "r²SCAN": 133.7, "LDA": 129.6, "PBE0": 133.4, "ωB97M-V": 134.1, "Hartree–Fock": 140.6, "MP2": 132.6, "CCSD(T)": 134.3, "ZBL": 131.2, "Kr–C": 116.1, "Molière": 156.9}, {"distance_Å": 1.2, "r²SCAN": 89.44, "LDA": 85.79, "PBE0": 89.12, "ωB97M-V": 89.55, "Hartree–Fock": 95.27, "MP2": 88.32, "CCSD(T)": 89.77, "ZBL": 89.04, "Kr–C": 76.63, "Molière": 101.9}, {"distance_Å": 1.3, "r²SCAN": 59.95, "LDA": 57.08, "PBE0": 59.63, "ωB97M-V": 60.06, "Hartree–Fock": 64.93, "MP2": 59.39, "CCSD(T)": 60.45, "ZBL": 61.47, "Kr–C": 51.1, "Molière": 66.64}, {"distance_Å": 1.4, "r²SCAN": 40.33, "LDA": 37.78, "PBE0": 40.05, "ωB97M-V": 40.4, "Hartree–Fock": 44.93, "MP2": 39.75, "CCSD(T)": 40.73, "ZBL": 43.12, "Kr–C": 34.34, "Molière": 43.84}, {"distance_Å": 1.5, "r²SCAN": 27.21, "LDA": 24.92, "PBE0": 26.96, "ωB97M-V": 27.24, "Hartree–Fock": 31.43, "MP2": 26.61, "CCSD(T)": 27.5, "ZBL": 30.69, "Kr–C": 23.23, "Molière": 28.99}, {"distance_Å": 1.6, "r²SCAN": 18.32, "LDA": 16.27, "PBE0": 18.1, "ωB97M-V": 18.3, "Hartree–Fock": 22.15, "MP2": 17.74, "CCSD(T)": 18.5, "ZBL": 22.14, "Kr–C": 15.8, "Molière": 19.25}, {"distance_Å": 1.8, "r²SCAN": 8.179, "LDA": 6.533, "PBE0": 8.031, "ωB97M-V": 8.055, "Hartree–Fock": 11.21, "MP2": 7.836, "CCSD(T)": 8.183, "ZBL": 11.94, "Kr–C": 7.4, "Molière": 8.591}, {"distance_Å": 2.0, "r²SCAN": 3.611, "LDA": 2.285, "PBE0": 3.522, "ωB97M-V": 3.392, "Hartree–Fock": 5.846, "MP2": 3.427, "CCSD(T)": 3.481, "ZBL": 6.693, "Kr–C": 3.513, "Molière": 3.881}, {"distance_Å": 2.2, "r²SCAN": 1.351, "LDA": 0.58, "PBE0": 1.525, "ωB97M-V": 1.36, "Hartree–Fock": 3.24, "MP2": 1.568, "CCSD(T)": 1.429, "ZBL": 3.871, "Kr–C": 1.686, "Molière": 1.771}, {"distance_Å": 2.4, "r²SCAN": 0.213, "LDA": -0.343, "PBE0": 0.431, "ωB97M-V": 0.482, "Hartree–Fock": 1.978, "MP2": 0.506, "CCSD(T)": 0.525, "ZBL": 2.293, "Kr–C": 0.816, "Molière": 0.815}, {"distance_Å": 2.6, "r²SCAN": -0.331, "LDA": -0.783, "PBE0": -0.095, "ωB97M-V": -0.127, "Hartree–Fock": 1.3, "MP2": 0.001, "CCSD(T)": -0.104, "ZBL": 1.384, "Kr–C": 0.397, "Molière": 0.378}, {"distance_Å": 2.8, "r²SCAN": -0.586, "LDA": -0.966, "PBE0": -0.345, "ωB97M-V": -0.571, "Hartree–Fock": 0.851, "MP2": -0.232, "CCSD(T)": -0.545, "ZBL": 0.847, "Kr–C": 0.195, "Molière": 0.176}], "closest_approach": {"about": "The turning point of a head-on collision with that energy in the centre-of-mass frame, by interpolating each method's energies.", "values": [{"energy_eV": 1, "distance_Å": {"r²SCAN": 2.248, "LDA": 2.137, "PBE0": 2.28, "ωB97M-V": 2.268, "Hartree–Fock": 2.724, "MP2": 2.29, "CCSD(T)": 2.281, "ZBL": 2.732, "Kr–C": 2.344, "Molière": 2.347}, "formulas'_errors_in_%_of_r²SCAN's_distance": {"ZBL": 21.5, "Kr–C": 4.2, "Molière": 4.4}, "of_the_methods_but_Hartree–Fock": {"spread_in_%_of_r²SCAN's_distance": 6.8, "against_ZBL": "all stop the atoms closer together"}}, {"energy_eV": 3, "distance_Å": {"r²SCAN": 2.042, "LDA": 1.95, "PBE0": 2.04, "ωB97M-V": 2.028, "Hartree–Fock": 2.229, "MP2": 2.034, "CCSD(T)": 2.035, "ZBL": 2.296, "Kr–C": 2.043, "Molière": 2.065}, "formulas'_errors_in_%_of_r²SCAN's_distance": {"ZBL": 12.5, "Kr–C": 0.0, "Molière": 1.1}, "of_the_methods_but_Hartree–Fock": {"spread_in_%_of_r²SCAN's_distance": 4.5, "against_ZBL": "all stop the atoms closer together"}}, {"energy_eV": 10, "distance_Å": {"r²SCAN": 1.75, "LDA": 1.709, "PBE0": 1.746, "ωB97M-V": 1.748, "Hartree–Fock": 1.834, "MP2": 1.74, "CCSD(T)": 1.751, "ZBL": 1.86, "Kr–C": 1.72, "Molière": 1.762}, "formulas'_errors_in_%_of_r²SCAN's_distance": {"ZBL": 6.3, "Kr–C": -1.7, "Molière": 0.7}, "of_the_methods_but_Hartree–Fock": {"spread_in_%_of_r²SCAN's_distance": 2.4, "against_ZBL": "all stop the atoms closer together"}}, {"energy_eV": 30, "distance_Å": {"r²SCAN": 1.475, "LDA": 1.456, "PBE0": 1.473, "ωB97M-V": 1.476, "Hartree–Fock": 1.513, "MP2": 1.47, "CCSD(T)": 1.478, "ZBL": 1.507, "Kr–C": 1.434, "Molière": 1.492}, "formulas'_errors_in_%_of_r²SCAN's_distance": {"ZBL": 2.1, "Kr–C": -2.8, "Molière": 1.1}, "of_the_methods_but_Hartree–Fock": {"spread_in_%_of_r²SCAN's_distance": 1.5, "against_ZBL": "all stop the atoms closer together"}}, {"energy_eV": 100, "distance_Å": {"r²SCAN": 1.172, "LDA": 1.163, "PBE0": 1.171, "ωB97M-V": 1.173, "Hartree–Fock": 1.187, "MP2": 1.169, "CCSD(T)": 1.173, "ZBL": 1.17, "Kr–C": 1.136, "Molière": 1.204}, "formulas'_errors_in_%_of_r²SCAN's_distance": {"ZBL": -0.2, "Kr–C": -3.1, "Molière": 2.8}, "of_the_methods_but_Hartree–Fock": {"spread_in_%_of_r²SCAN's_distance": 0.9, "against_ZBL": "they disagree on the sign"}}, {"energy_eV": 300, "distance_Å": {"r²SCAN": 0.905, "LDA": 0.902, "PBE0": 0.905, "ωB97M-V": 0.906, "Hartree–Fock": 0.911, "MP2": 0.905, "CCSD(T)": 0.906, "ZBL": 0.902, "Kr–C": 0.883, "Molière": 0.953}, "formulas'_errors_in_%_of_r²SCAN's_distance": {"ZBL": -0.4, "Kr–C": -2.5, "Molière": 5.3}, "of_the_methods_but_Hartree–Fock": {"spread_in_%_of_r²SCAN's_distance": 0.5, "against_ZBL": "they disagree on the sign"}}, {"energy_eV": 1000, "distance_Å": {"r²SCAN": 0.642, "LDA": 0.641, "PBE0": 0.642, "ωB97M-V": 0.642, "Hartree–Fock": 0.643, "MP2": 0.642, "CCSD(T)": 0.642, "ZBL": 0.65, "Kr–C": 0.639, "Molière": 0.696}, "formulas'_errors_in_%_of_r²SCAN's_distance": {"ZBL": 1.2, "Kr–C": -0.5, "Molière": 8.3}, "of_the_methods_but_Hartree–Fock": {"spread_in_%_of_r²SCAN's_distance": 0.3, "against_ZBL": "all stop the atoms closer together"}}, {"energy_eV": 3000, "distance_Å": {"r²SCAN": 0.4612, "LDA": 0.4606, "PBE0": 0.4611, "ωB97M-V": 0.4613, "Hartree–Fock": 0.4619, "MP2": 0.4615, "CCSD(T)": 0.4616, "ZBL": 0.4591, "Kr–C": 0.4529, "Molière": 0.4846}, "formulas'_errors_in_%_of_r²SCAN's_distance": {"ZBL": -0.5, "Kr–C": -1.8, "Molière": 5.1}, "of_the_methods_but_Hartree–Fock": {"spread_in_%_of_r²SCAN's_distance": 0.2, "against_ZBL": "all stop the atoms farther apart"}}]}, "momentum_transfer_cross_section": {"about": "The classical scattering integral of 1 − cos θ over the impact area, at that energy in the centre-of-mass frame, by our own quadrature. A calculated curve counts only where it's positive, so the pair's attraction is left out. The nuclear stopping is the energy that the moving atom loses to one at rest, integrated over the impact area, and so is that area times half its loss in a head-on collision. It's for the elements' mean masses, and leaves out electronic stopping.", "values": [{"energy_eV": 100, "area_Å²": {"r²SCAN": 5.0, "LDA": 4.91, "PBE0": 4.98, "ωB97M-V": 5.0, "MP2": 4.97, "CCSD(T)": 5.01, "ZBL": 5.0, "Kr–C": 4.68, "Molière": 5.19}, "formulas'_errors_in_%_of_r²SCAN's_area": {"ZBL": 0.1, "Kr–C": -6.4, "Molière": 3.8}, "nuclear_stopping": {"Rb on Nb": {"energy_in_the_laboratory_eV": 192, "eV_Å²": {"r²SCAN": 479.0, "ZBL": 479.0}}, "Nb on Rb": {"energy_in_the_laboratory_eV": 209, "eV_Å²": {"r²SCAN": 520.0, "ZBL": 521.0}}}}, {"energy_eV": 300, "area_Å²": {"r²SCAN": 3.09, "LDA": 3.06, "PBE0": 3.09, "ωB97M-V": 3.1, "MP2": 3.09, "CCSD(T)": 3.1, "ZBL": 3.05, "Kr–C": 2.91, "Molière": 3.35}, "formulas'_errors_in_%_of_r²SCAN's_area": {"ZBL": -1.4, "Kr–C": -5.8, "Molière": 8.4}, "nuclear_stopping": {"Rb on Nb": {"energy_in_the_laboratory_eV": 576, "eV_Å²": {"r²SCAN": 889.0, "ZBL": 876.0}}, "Nb on Rb": {"energy_in_the_laboratory_eV": 626, "eV_Å²": {"r²SCAN": 967.0, "ZBL": 953.0}}}}, {"energy_eV": 1000, "area_Å²": {"r²SCAN": 1.63, "LDA": 1.62, "PBE0": 1.63, "ωB97M-V": 1.63, "MP2": 1.63, "CCSD(T)": 1.63, "ZBL": 1.64, "Kr–C": 1.59, "Molière": 1.88}, "formulas'_errors_in_%_of_r²SCAN's_area": {"ZBL": 0.9, "Kr–C": -2.6, "Molière": 15.3}, "nuclear_stopping": {"Rb on Nb": {"energy_in_the_laboratory_eV": 1920, "eV_Å²": {"r²SCAN": 1560.0, "ZBL": 1570.0}}, "Nb on Rb": {"energy_in_the_laboratory_eV": 2087, "eV_Å²": {"r²SCAN": 1700.0, "ZBL": 1710.0}}}}, {"energy_eV": 3000, "area_Å²": {"r²SCAN": 0.846, "LDA": 0.844, "PBE0": 0.846, "ωB97M-V": 0.846, "MP2": 0.846, "CCSD(T)": 0.847, "ZBL": 0.855, "Kr–C": 0.83, "Molière": 0.974}, "formulas'_errors_in_%_of_r²SCAN's_area": {"ZBL": 1.1, "Kr–C": -1.8, "Molière": 15.1}, "nuclear_stopping": {"Rb on Nb": {"energy_in_the_laboratory_eV": 5760, "eV_Å²": {"r²SCAN": 2430.0, "ZBL": 2460.0}}, "Nb on Rb": {"energy_in_the_laboratory_eV": 6261, "eV_Å²": {"r²SCAN": 2640.0, "ZBL": 2670.0}}}}]}, "electronic_states": {"about": "In r²SCAN. The screening is the energy as a share of the bare nuclei's repulsion. The spin is the excess of electrons with one spin over those with the other, or 2S. Where S² is well over S(S + 1), the determinant mixes several spin states, and its spin needn't be the true ground state's. Other methods' spins are given where their lowest configuration's differs. A dipole is positive if the second atom's end is. The next configuration's energy is over the lowest's, and is given only where one that was run lies within 1 eV. It has to differ in its numbers of σ, π, δ or φ electrons, or of doubly filled orbitals.", "values": [{"distance_Å": 0.3, "screening": 0.13, "electrons": "29 σ, 36 π, 12 δ, 1 φ", "spin": 2, "S²": 2.01, "highest_filled_level_eV": -2.95, "dipole_D": 0.93, "spin_in_other_methods": {"PBE0": 0, "ωB97M-V": 0, "Hartree–Fock": 0}, "next_configuration_eV": 0.59, "starts_tried": 6}, {"distance_Å": 0.35, "screening": 0.101, "electrons": "30 σ, 36 π, 12 δ", "spin": 0, "S²": 0.0, "highest_filled_level_eV": -4.46, "dipole_D": -1.72, "starts_tried": 5}, {"distance_Å": 0.4, "screening": 0.0812, "electrons": "30 σ, 36 π, 12 δ", "spin": 0, "S²": 0.0, "highest_filled_level_eV": -4.75, "dipole_D": -1.7, "starts_tried": 7}, {"distance_Å": 0.45, "screening": 0.0666, "electrons": "30 σ, 36 π, 12 δ", "spin": 0, "S²": 0.0, "highest_filled_level_eV": -5.57, "dipole_D": 1.18, "starts_tried": 9}, {"distance_Å": 0.5, "screening": 0.0529, "electrons": "31 σ, 35 π, 12 δ", "spin": 2, "S²": 2.01, "highest_filled_level_eV": -4.5, "dipole_D": -0.65, "next_configuration_eV": 0.58, "starts_tried": 11}, {"distance_Å": 0.6, "screening": 0.0345, "electrons": "32 σ, 34 π, 12 δ", "spin": 2, "S²": 2.0, "highest_filled_level_eV": -4.67, "dipole_D": -1.49, "next_configuration_eV": 0.84, "starts_tried": 14}, {"distance_Å": 0.7, "screening": 0.024, "electrons": "32 σ, 34 π, 12 δ", "spin": 2, "S²": 2.01, "highest_filled_level_eV": -4.52, "dipole_D": -1.7, "next_configuration_eV": 0.73, "starts_tried": 14}, {"distance_Å": 0.8, "screening": 0.0173, "electrons": "32 σ, 34 π, 12 δ", "spin": 2, "S²": 2.01, "highest_filled_level_eV": -4.25, "dipole_D": -1.71, "next_configuration_eV": 0.14, "starts_tried": 17}, {"distance_Å": 0.9, "screening": 0.0126, "electrons": "32 σ, 34 π, 12 δ", "spin": 2, "S²": 2.01, "highest_filled_level_eV": -4.26, "dipole_D": -0.94, "next_configuration_eV": 0.16, "starts_tried": 18}, {"distance_Å": 1.0, "screening": 0.00921, "electrons": "32 σ, 34 π, 12 δ", "spin": 2, "S²": 2.03, "highest_filled_level_eV": -4.61, "dipole_D": -0.33, "next_configuration_eV": 0.61, "starts_tried": 20}, {"distance_Å": 1.1, "screening": 0.00673, "electrons": "34 σ, 32 π, 12 δ", "spin": 0, "S²": 0.0, "highest_filled_level_eV": -4.1, "dipole_D": -1.0, "spin_in_other_methods": {"Hartree–Fock": 4}, "next_configuration_eV": 0.02, "starts_tried": 21}, {"distance_Å": 1.2, "screening": 0.00491, "electrons": "34 σ, 32 π, 12 δ", "spin": 0, "S²": 0.0, "highest_filled_level_eV": -3.81, "dipole_D": -0.5, "spin_in_other_methods": {"Hartree–Fock": 4}, "next_configuration_eV": 0.01, "starts_tried": 22}, {"distance_Å": 1.3, "screening": 0.00357, "electrons": "34 σ, 34 π, 10 δ", "spin": 4, "S²": 6.01, "highest_filled_level_eV": -4.26, "dipole_D": 0.06, "next_configuration_eV": 0.39, "starts_tried": 24}, {"distance_Å": 1.4, "screening": 0.00258, "electrons": "34 σ, 34 π, 10 δ", "spin": 4, "S²": 6.02, "highest_filled_level_eV": -4.08, "dipole_D": -0.09, "next_configuration_eV": 0.93, "starts_tried": 23}, {"distance_Å": 1.5, "screening": 0.00187, "electrons": "34 σ, 34 π, 10 δ", "spin": 4, "S²": 6.02, "highest_filled_level_eV": -3.91, "dipole_D": -0.41, "starts_tried": 18}, {"distance_Å": 1.6, "screening": 0.00134, "electrons": "34 σ, 34 π, 10 δ", "spin": 4, "S²": 6.02, "highest_filled_level_eV": -3.6, "dipole_D": -0.83, "starts_tried": 19}, {"distance_Å": 1.8, "screening": 0.000674, "electrons": "34 σ, 34 π, 10 δ", "spin": 4, "S²": 6.04, "highest_filled_level_eV": -3.14, "dipole_D": -1.84, "next_configuration_eV": 0.76, "starts_tried": 17}, {"distance_Å": 2.0, "screening": 0.000331, "electrons": "34 σ, 34 π, 10 δ", "spin": 4, "S²": 6.07, "highest_filled_level_eV": -2.88, "dipole_D": -2.93, "spin_in_other_methods": {"Hartree–Fock": 6}, "next_configuration_eV": 0.16, "starts_tried": 20}, {"distance_Å": 2.2, "screening": 0.000136, "electrons": "34 σ, 34 π, 10 δ", "spin": 6, "S²": 12.0, "highest_filled_level_eV": -2.49, "dipole_D": -5.7, "spin_in_other_methods": {"LDA": 4, "ωB97M-V": 4, "CCSD(T)": 4}, "next_configuration_eV": 0.31, "starts_tried": 20}, {"distance_Å": 2.4, "screening": 2.34e-05, "electrons": "34 σ, 34 π, 10 δ", "spin": 6, "S²": 12.0, "highest_filled_level_eV": -2.57, "dipole_D": -5.73, "spin_in_other_methods": {"ωB97M-V": 4, "CCSD(T)": 4}, "next_configuration_eV": 0.6, "starts_tried": 17}, {"distance_Å": 2.6, "screening": -3.94e-05, "electrons": "34 σ, 34 π, 10 δ", "spin": 6, "S²": 12.0, "highest_filled_level_eV": -2.44, "dipole_D": -5.88, "spin_in_other_methods": {"ωB97M-V": 4, "CCSD(T)": 4}, "next_configuration_eV": 0.53, "starts_tried": 17}, {"distance_Å": 2.8, "screening": -7.51e-05, "electrons": "34 σ, 34 π, 10 δ", "spin": 6, "S²": 12.0, "highest_filled_level_eV": -2.21, "dipole_D": -6.14, "spin_in_other_methods": {"ωB97M-V": 4, "Hartree–Fock": 4, "CCSD(T)": 4}, "next_configuration_eV": 0.39, "starts_tried": 21}]}, "convergence_with_the_basis": [{"distance_Å": 0.45, "r²SCAN_eV": {"double_zeta": 3250.0, "triple_zeta": 3230.8, "quadruple_zeta": 3228.0}, "triple_over_quadruple_in_%": 0.1}, {"distance_Å": 0.9, "r²SCAN_eV": {"double_zeta": 308.1, "triple_zeta": 307.0, "quadruple_zeta": 305.7}, "triple_over_quadruple_in_%": 0.4}, {"distance_Å": 1.5, "r²SCAN_eV": {"double_zeta": 27.48, "triple_zeta": 27.21, "quadruple_zeta": 27.07}, "triple_over_quadruple_in_%": 0.5}, {"distance_Å": 2.0, "r²SCAN_eV": {"double_zeta": 3.654, "triple_zeta": 3.611, "quadruple_zeta": 3.584}, "triple_over_quadruple_in_%": 0.7}], "against_VASP": {"about": "How close VASP's PAW files can come. These are other runs than those above: r²SCAN without spin and with Fermi smearing of 0.3 eV, for the pair and its atoms, so that both codes treat spin and occupations alike. The values are free energies. VASP had its PBE-made files, a cubic box of 11 Å and the stated cutoff. Its error is against PySCF with all electrons, and includes those of its frozen cores, its overlapping spheres, its cutoff and its box, and that of PySCF's basis. The box's reached 3.5% in tests with Cs, at 3 eV. VASP's error is given as a percentage only where the all-electron repulsion is over 3 eV. A null is a run that didn't converge or finish, as VASP's may not where its spheres overlap far.", "values": [{"distance_Å": 1.0, "all_electrons_eV": 199.2, "VASP_eV": {"Rb_pv and Nb_pv at 400 eV": 202.4, "Rb_sv and Nb_sv at 400 eV": 124.0, "Rb_sv_GW and Nb_sv_GW at 900 eV": 194.1}, "error_in_%": {"Rb_pv and Nb_pv at 400 eV": 1.6, "Rb_sv and Nb_sv at 400 eV": -37.8, "Rb_sv_GW and Nb_sv_GW at 900 eV": -2.6}}, {"distance_Å": 1.1, "all_electrons_eV": 131.5, "VASP_eV": {"Rb_pv and Nb_pv at 400 eV": 144.6, "Rb_sv and Nb_sv at 400 eV": 110.2, "Rb_sv_GW and Nb_sv_GW at 900 eV": 135.1}, "error_in_%": {"Rb_pv and Nb_pv at 400 eV": 10.0, "Rb_sv and Nb_sv at 400 eV": -16.2, "Rb_sv_GW and Nb_sv_GW at 900 eV": 2.7}}, {"distance_Å": 1.2, "all_electrons_eV": 87.21, "VASP_eV": {"Rb_pv and Nb_pv at 400 eV": 102.6, "Rb_sv and Nb_sv at 400 eV": 93.35, "Rb_sv_GW and Nb_sv_GW at 900 eV": 91.77}, "error_in_%": {"Rb_pv and Nb_pv at 400 eV": 17.6, "Rb_sv and Nb_sv at 400 eV": 7.0, "Rb_sv_GW and Nb_sv_GW at 900 eV": 5.2}}, {"distance_Å": 1.3, "all_electrons_eV": 58.27, "VASP_eV": {"Rb_pv and Nb_pv at 400 eV": 72.13, "Rb_sv and Nb_sv at 400 eV": 66.65, "Rb_sv_GW and Nb_sv_GW at 900 eV": 61.59}, "error_in_%": {"Rb_pv and Nb_pv at 400 eV": 23.8, "Rb_sv and Nb_sv at 400 eV": 14.4, "Rb_sv_GW and Nb_sv_GW at 900 eV": 5.7}}, {"distance_Å": 1.4, "all_electrons_eV": 39.09, "VASP_eV": {"Rb_pv and Nb_pv at 400 eV": 50.21, "Rb_sv and Nb_sv at 400 eV": 45.11, "Rb_sv_GW and Nb_sv_GW at 900 eV": 40.86}, "error_in_%": {"Rb_pv and Nb_pv at 400 eV": 28.5, "Rb_sv and Nb_sv at 400 eV": 15.4, "Rb_sv_GW and Nb_sv_GW at 900 eV": 4.5}}, {"distance_Å": 1.5, "all_electrons_eV": 26.17, "VASP_eV": {"Rb_pv and Nb_pv at 400 eV": 34.55, "Rb_sv and Nb_sv at 400 eV": 29.81, "Rb_sv_GW and Nb_sv_GW at 900 eV": 26.83}, "error_in_%": {"Rb_pv and Nb_pv at 400 eV": 32.0, "Rb_sv and Nb_sv at 400 eV": 13.9, "Rb_sv_GW and Nb_sv_GW at 900 eV": 2.6}}, {"distance_Å": 1.6, "all_electrons_eV": 17.37, "VASP_eV": {"Rb_pv and Nb_pv at 400 eV": 23.44, "Rb_sv and Nb_sv at 400 eV": 19.4, "Rb_sv_GW and Nb_sv_GW at 900 eV": 17.53}, "error_in_%": {"Rb_pv and Nb_pv at 400 eV": 34.9, "Rb_sv and Nb_sv at 400 eV": 11.7, "Rb_sv_GW and Nb_sv_GW at 900 eV": 0.9}}, {"distance_Å": 1.8, "all_electrons_eV": 7.29, "VASP_eV": {"Rb_pv and Nb_pv at 400 eV": 10.23, "Rb_sv and Nb_sv at 400 eV": 7.933, "Rb_sv_GW and Nb_sv_GW at 900 eV": 7.333}, "error_in_%": {"Rb_pv and Nb_pv at 400 eV": 40.3, "Rb_sv and Nb_sv at 400 eV": 8.8, "Rb_sv_GW and Nb_sv_GW at 900 eV": 0.6}}, {"distance_Å": 2.0, "all_electrons_eV": 2.709, "VASP_eV": {"Rb_pv and Nb_pv at 400 eV": 4.101, "Rb_sv and Nb_sv at 400 eV": 2.985, "Rb_sv_GW and Nb_sv_GW at 900 eV": 2.782}}, {"distance_Å": 2.2, "all_electrons_eV": 0.733, "VASP_eV": {"Rb_pv and Nb_pv at 400 eV": 1.435, "Rb_sv and Nb_sv at 400 eV": 0.879, "Rb_sv_GW and Nb_sv_GW at 900 eV": 0.802}}]}, "notes_on_the_results": {"doubts": ["At 2.2, 2.4, 2.6, 2.8 Å a coupled-cluster amplitude is over 0.25, so one determinant describes the pair poorly, and MP2 and CCSD(T) are less sure there."]}, "run_times": ["a free atom's levels in PySCF, in r²SCAN and then Hartree–Fock, to choose its frozen core, 2 runs (1 atoms): 5 to 13 s each on 16 vCPUs (AMD EPYC).", "all-electron runs of a free atom in PySCF: a search of its configurations in r²SCAN, and then LDA, PBE0, ωB97M-V, Hartree–Fock, MP2 and CCSD(T), 2 runs (1 atoms): 39 to 170 s each on 16 vCPUs (AMD EPYC).", "all-electron runs of the pair at each distance in PySCF: a search of its configurations in r²SCAN, and then LDA, PBE0, ωB97M-V, Hartree–Fock, MP2 and CCSD(T) (2 atoms): 8,062 s on 32 vCPUs (Intel Xeon).", "a search of the pair's configurations, in all-electron Hartree–Fock in PySCF (2 atoms): 3,568 s on 16 vCPUs (AMD EPYC).", "all-electron runs of a free atom in PySCF, from each high-spin filling of its s and d orbitals: r²SCAN, LDA, PBE0, ωB97M-V, Hartree–Fock, MP2 and CCSD(T) (1 atoms): 182 s on 16 vCPUs (AMD EPYC).", "all-electron r²SCAN single points without spin in PySCF, of the pair and its atoms (2 atoms): 170 s on 16 vCPUs (AMD EPYC)."]}